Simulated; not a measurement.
{"formula": "AgGaSiS4", "space_group": "I-4", "property": "point defect", "of": {"defect": "Al on Si's site"}, "method": {"name": "r²SCAN supercell at one k-point, searched from several starting structures in PBEsol, corrected for its size, and set against HSE06's band edges", "program": "VASP 6.6.1, with our DFT code for the band edges and the permittivity, and pydefect 0.10.1 for the correction", "known_error": "Twenty-four acceptors' levels were 0.26 eV from measured ones on average, and mostly too deep, and localised holes were up to 0.8 eV too deep; formation energies were 0.5 eV off for Schottky and Frenkel pairs, nearly all in halides, and a like calculation of neutral oxygen vacancies was 0.8 eV off."}, "notes": ["Charges from +3 to −1 were calculated, in a supercell of 56 atoms whose images lie 11.5 Å apart. There, at one mean-value k-point, away from Γ, VASP relaxed 18 defect structures with PBEsol, and then, with r²SCAN, the best at each charge that the defect held. A relaxation stops, often at its first step in the second functional, once it is predicted to gain under 4 meV more in the first or 8 meV in the second, and that gain is counted. One that runs out of steps may have up to 50 meV left. The size correction (after Kumagai and Oba) uses a static permittivity of 8.1 to 8.2 by axis.", "The remaining notes are on the crystal's structure and ground state.", "r²SCAN puts Cu's and Ag's filled d levels too high, so such a compound's gap is typically 0.6 to 1.1 eV too narrow, and can close."], "caution": "Some of these results are doubtful; see the notes after them.", "structure": {"cell": {"a": 5.735, "c": 9.425}, "sites": [["Ag", "2a", 0, 0, 0], ["Ga", "2b", 0, 0, 0.5], ["Si", "2c", 0, 0.5, 0.25], ["S", "8g", 0.2093, 0.253, 0.3617]], "relaxed_in": "r²SCAN", "starting_structure": "a calculated one from the Alexandria database"}, "values": {"host_band_gap_eV": 3.56, "stable_charges": [0, -1], "further_charges_may_be_stable": true, "transition_levels": [{"charges": "0/-1", "above_valence_band_eV": 0.66, "below_conduction_band_eV": 2.9}], "formation_energy_with_fermi_level_at_valence_band_top_eV": {"+1": 1.42, "0": 1.01, "-1": 1.67}, "formation_energy_with_fermi_level_in_mid_gap_eV": -0.11, "growth_for_these_energies": {"favours_the_defect": "most", "chemical_potentials_from_elements_at_0_K_eV": {"Al": -3.15, "Si": -2.28}, "in_equilibrium_with": ["elemental S", "solid SiS₂ from the Materials Project", "solid AgGaS₂ from the Materials Project", "solid Ga₂S₃ from the Materials Project", "solid AgAlS₂ from the Materials Project"]}, "unpaired_electrons": {"0": 1, "-1": 0}}, "ground_state": {"method": "r²SCAN", "program": "our DFT code", "energy_above_hull_meV_per_atom": 0, "magnetic_order": "none"}, "notes_on_the_results": {"notes": ["Aligned by the mean electrostatic potential, HSE06's valence-band top lies 0.53 eV below r²SCAN's, and its conduction-band bottom 0.21 eV above r²SCAN's, whose gap is 2.82 eV with the supercell's settings. Unless it is said below, a deep level stays put while those edges move, so its depth changes by that edge's shift.", "At the level (0/−1) the hole is localised on and around one Ag (one with 4 S neighbours), though it is at the point of spreading. Its energy is taken from the orbital that it empties, in the distorted cell with that orbital filled, since r²SCAN would spread it out, and moves with the valence-band top from r²SCAN to HSE06. In our tests holes that spread this far over their neighbours came out 0.2 to 0.3 eV too deep in a cell of the usual size. It isn't known whether the defect can turn positive, since no starting structure put a second hole into the first one's distortion.", "At a charge of −1, it has 4 S at 2.24 Å, where Si had 4 S at 2.13 Å. At a charge of 0 the defect has the localised hole. 42% of its orbital is on one Ag, with 40% in all on four S nearby. The Ag's 4 bonds to S, of 2.51 to 2.58 Å, change by between −0.08 and +0.01 Å.", "At a charge of +1 it or the atoms near it can rearrange, but the best such structure that was found misses being stable by 0.41 eV where it comes nearest: it has 4 S at 2.17 to 2.35 Å, where Si had 4 S at 2.13 Å, and lies 0.5 Å off the site, and one S atom has moved 1.0 Å off its site, and two S have formed a bond of 2.15 Å.", "The following capture's numbers are only for information, and aren't settled, since the carrier is loosely trapped, and in GaN such a one's emission came out 0.8 eV too low. At a charge of 0 the defect can capture an electron from the conduction-band bottom, which frees 2.90 eV. The atoms then move, by 3.7 amu^½ Å in mass-weighted distance, and give 0.38 eV to phonons, so the emission peaks at 2.52 eV. Of that relaxation, 0.11 eV is the correction for the cell's size, mostly for the ions' polarisation beyond it. The motion and its forces are only those within the cell. By the forces that set off that motion, the phonons' mean energy is 38 meV, and so the Huang–Rhys factor is 10. That makes the band 0.28 eV wide at half its height in the cold, and 0.36 eV at 300 K. The two states' parabolas cross 4.1 eV up, which is the classical barrier to capture without light. Any error in HSE06's gap passes into these energies.", "With the Fermi level less than 1.89 eV below the conduction-band bottom its energy is below zero, so it would form until it had pushed the Fermi level back.", "Only the nearest neighbours are listed, so longer bonds may be left out. HSE06 often makes so wide a gap too narrow, by a few tenths of an eV or, in the widest, by over 2 eV, so levels may lie further from one edge or both than is given, and one just inside the true gap may be missed. The edges' error also passes into the formation energies of charged states, and of those with a shallow or localised carrier."]}, "run_times": {"this_property": ["Our DFT code, r²SCAN single point (7 atoms, 4×4×4 k-mesh): 6 s on 4 vCPUs (AMD EPYC).", "Our DFT code, HSE06 single point with band energies (7 atoms, 4×4×4 k-mesh, bands at 3 k-points): 27 s on 16 vCPUs (AMD EPYC).", "Our DFT code, r²SCAN single point with band energies (7 atoms, 5×5×5 k-mesh, bands at 4 k-points): 7 s on 4 vCPUs (AMD EPYC).", "Our DFT code, r²SCAN DFPT Γ-point phonons, permittivity and Born charges with their ground state (7 atoms, 4×4×4 k-mesh, further k-points of its own for the field's response): 15 s on 16 vCPUs (AMD EPYC).", "pydefect, finite-size charge corrections, 24 runs: 2 to 3 s each on 4 vCPUs (Intel Xeon), summing to 50 s.", "Its runs, timed or not, include those on the perfect crystal, and any on an element, but not those behind its hull of competing phases."]}}